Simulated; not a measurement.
{"formula": "BaCuPu2N4", "space_group": "Cmcm", "property": "Bader charges", "method": {"name": "r²SCAN, with Bader's analysis of the density", "program": "our DFT code", "known_error": "In our tests on over 100 crystals, our DFT code's and VASP's mean charges of an element differed by 0.01 e in the median, and by about 0.3 e at most, in perchlorates, where our DFT code's match a calculation with all the electrons."}, "notes": ["Sites are numbered by element in the order of the structure's list, and are given only where an element's atoms differ by 0.05 e or more.", "A Bader charge is not an oxidation state: in a salt it's usually smaller, and in an alloy it also counts how the atoms share the space.", "Our own script averages the atoms' charges, and gives any maximum of the density on a bond between two like atoms of a non-metal or metalloid to those atoms.", "Electrons between the atoms, as in an electride, count as an atom's unless the density has a maximum there.", "The values leave out spin–orbit coupling.", "The remaining notes are on the crystal's structure and ground state.", "A partly filled 5f shell has several states in r²SCAN, and a calculation can end in one that is up to 0.1 eV per atom above the lowest, with another gap and another ranking of the magnetic orders. In our tests, r²SCAN's volumes for metals with moments on plutonium ran from 6% too small to 10% too large.", "The ground state's moments on plutonium are the spins alone, without the orbital moments that spin–orbit coupling brings. The real moments on plutonium, and their order, may be quite different, and in many such metals they vanish.", "DFT can miss strong correlation in the 5f bands of plutonium, so the real states at the Fermi level may be quite different.", "r²SCAN can give a metal moments that are too large, or that the real one lacks, and can choose the wrong order."], "caution": "The crystal's structure or ground state is in some doubt; see the notes after the results.", "values": {"mean_charges_e": {"Ba": 1.38, "Cu": 0.59, "Pu": 2.02, "N": -1.5}, "charges_of_unlike_sites_e": {"N1": -1.61, "N2": -1.46, "N3": -1.48}, "mean_basin_volumes_Å3": {"Ba": 23.3, "Cu": 10.7, "Pu": 16.7, "N": 13.6}}, "structure": {"cell": {"a": 3.56, "b": 11.803, "c": 11.585}, "sites": [["Ba", "4c", 0, 0.097, 0.25], ["Cu", "4c", 0, 0.8277, 0.25], ["Pu", "8f", 0, 0.3662, 0.0562], ["N", "4a", 0, 0, 0], ["N", "4c", 0, 0.4162, 0.25], ["N", "8f", 0, 0.2528, 0.5996]], "relaxed_in": "r²SCAN", "starting_structure": "a calculated one from the Alexandria database"}, "ground_state": {"method": "r²SCAN", "program": "our DFT code", "energy_above_hull_meV_per_atom": 0, "magnetic_order": "ferromagnetic"}, "notes_on_the_results": {"notes": ["The remaining notes are on the crystal's structure and ground state.", "The ground state's bands, in r²SCAN, touch or overlap only slightly, and that functional can close a real gap.", "Spin–orbit coupling takes the ground state's density of states at the Fermi level from 0.18 to 0.29 per eV per atom."]}, "run_times": {"this_property": ["Our DFT code, r²SCAN single point with Bader charges (16 atoms, 450 k-points, spin-polarised): 11 min on 16 vCPUs (Intel Xeon)."]}}